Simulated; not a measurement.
{"formula": "Ba4Pt2Au", "space_group": "I-42d", "property": "Bader charges", "method": {"name": "r²SCAN, with Bader's analysis of the density", "program": "our DFT code", "known_error": "In our tests on over 100 crystals, our DFT code's and VASP's mean charges of an element differed by 0.01 e in the median, and by about 0.3 e at most, in perchlorates, where our DFT code's match a calculation with all the electrons."}, "notes": ["A Bader charge is not an oxidation state: in a salt it's usually smaller, and in an alloy it also counts how the atoms share the space.", "Our own script averages the atoms' charges, and gives any maximum of the density on a bond between two like atoms of a non-metal or metalloid to those atoms.", "Electrons between the atoms, as in an electride, count as an atom's unless the density has a maximum there.", "The values leave out spin–orbit coupling."], "values": {"mean_charges_e": {"Ba": 1.17, "Pt": -1.68, "Au": -1.31}, "mean_basin_volumes_Å3": {"Ba": 28.7, "Pt": 40.0, "Au": 40.0}}, "structure": {"cell": {"a": 9.82, "c": 9.738}, "sites": [["Ba", "16e", 0.0667, 0.1818, 0.3181], ["Pt", "8d", 0.3702, 0.25, 0.125], ["Au", "4a", 0, 0, 0]], "relaxed_in": "r²SCAN", "starting_structure": "a calculated one from the Alexandria database"}, "ground_state": {"method": "r²SCAN", "program": "our DFT code", "energy_above_hull_meV_per_atom": 11, "magnetic_order": "none"}, "run_times": {"this_property": ["Our DFT code, r²SCAN single point with Bader charges (14 atoms, 192 k-points): 72 s on 4 vCPUs (AMD EPYC)."]}}